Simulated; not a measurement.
{"formula": "NaInSe2", "space_group": "R-3m", "property": "the gap, split-off energies, and Rashba and valley splittings of an insulator", "method": {"name": "a study of the band edges with spin–orbit coupling, starting from the crystal as relaxed in r²SCAN", "program": "dft", "settings": {"functional": "r2SCAN"}, "run_in": "r²SCAN with spin–orbit coupling", "as_run": ["The DFT code calculated the crystal again in r²SCAN with spin–orbit coupling, self-consistently and with no atom moved."], "in_general": "The DFT code finds the band edges self-consistently with spin–orbit coupling, on the ground state's structure. A Rashba or other linear coefficient is half the slope at which the spins' branches part, from where time reversal joins them. In r²SCAN, split-off energies lie typically 5% under the measurements in Carrier and Wei (arXiv:cond-mat/0403409). One giant Rashba splitting matches Sakano's photoemission (arXiv:1205.3005). The gaps are too narrow. The DFT code gives the levels and spins. Our own scripts take their differences and slopes, and take the crystal field out of a split-off energy by Hopfield's model."}, "notes": ["The DFT code calculated the crystal again in r²SCAN with spin–orbit coupling, self-consistently and with no atom moved.", "The crystal has an inversion, which with time reversal keeps every level twofold, so no band's spins are split."], "structure": {"cell": {"a": 3.997, "c": 20.88}, "sites": [["Na", "3a", 0, 0, 0], ["In", "3b", 0, 0, 0.5], ["Se", "6c", 0, 0, 0.2406]], "relaxed_in": "r²SCAN", "starting_structure": "a measured one from the Crystallography Open Database"}, "values": {"band_gap_with_spin–orbit_coupling_in_r²SCAN_in_eV": 1.45, "split-off_energy_of_the_valence_edge_in_r²SCAN_in_eV": null, "spin_splitting_at_the_valence_edge_in_r²SCAN_in_meV": 0, "linear_coefficient_of_the_valence_edge's_spin_splitting_in_r²SCAN_in_eV_Å": 0, "share_of_Rashba's_pattern_in_the_valence_edge's_spins_in_r²SCAN_in_%": 0, "share_of_the_valence_edge's_spins_on_one_axis_in_r²SCAN_in_%": null, "overall_share_of_the_valence_edge's_spins_on_one_axis_in_r²SCAN_in_%": null, "split-off_energy_of_the_conduction_edge_in_r²SCAN_in_eV": null, "spin_splitting_at_the_conduction_edge_in_r²SCAN_in_meV": 0, "linear_coefficient_of_the_conduction_edge's_spin_splitting_in_r²SCAN_in_eV_Å": 0, "share_of_Rashba's_pattern_in_the_conduction_edge's_spins_in_r²SCAN_in_%": 0, "share_of_the_conduction_edge's_spins_on_one_axis_in_r²SCAN_in_%": null, "overall_share_of_the_conduction_edge's_spins_on_one_axis_in_r²SCAN_in_%": null, "valley_splitting_of_the_valence_edge_in_r²SCAN_in_meV": 0}, "notes_on_the_results": {"notes": ["Band gap with the coupling: 1.45 eV, indirect, from the zone-boundary point k = (0, 0, 1.5) to the zone-boundary point k = (0, 0.5, 1), against 1.49 eV without it. Here k is in the reciprocal axes of the conventional cell.", "Without the coupling, neither edge is a threefold level that lies clear of the other bands, so no split-off energy is given."]}, "run_times": {"this_calculation": ["r²SCAN+SOC single point with band energies (4 atoms, 108 k-points, with a search for the band edges over many further k-points): 15 s on 16 vCPUs (AMD EPYC)."]}}